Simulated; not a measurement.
{"material": "amorphous Ti₀.₈B₀.₂O₁.₉ on GaN", "family": "amorphous insulators on GaN and silicon carbide", "design": {"channel": "GaN", "host": "Ti", "guest": "B", "share": 0.2, "nitrogen": 0}, "what": "one cell of amorphous Ti₀.₈B₀.₂O₁.₉", "formula": "Ti32B8O76", "method": "Quenched from the melt with the learned potential PET-MAD, which also gave the vibrations, and relaxed with its cell in r²SCAN (our DFT code). The gap with vibrations is from one snapshot, so its difference from the gap at rest is noisy. A gap is at Γ. It passes over one filled level for every 20 anions, and up to as many empty ones that are spread over fewer than ten atoms. The number of empty levels that are passed over is 1 in r²SCAN, 0 in HSE06, and in dielectric-dependent PBE0 0 at rest and 1 in the snapshot. So those four gaps may not all end on the same level. With no empty level passed over in each, and the same filled ones, the gaps would be 3.21, 4.43, 5.13 and 4.84 eV. Our DFT code is version 0.2.0, and VASP is version 6.6.1, in our patched build r10. PET-MAD gives forces in two ways, as the gradient of its energy and by a quicker direct prediction, which needn't agree with it. This cell was quenched with the gradient, and the glasses in the method's own check against measurements with the direct forces. The optical permittivity is from r²SCAN in VASP.", "check_against_measurements": {"summary": "Barriers for holes were compared with 18 photoemission values from three groups, mostly of simple oxides on GaN. A change of insulator within one group's values was 0.63 eV off, against 1.03 eV for predicting no change, but among the metal oxides alone it was hardly better than predicting no change. Barriers for electrons failed the same check (1.6 eV off, no better than no change), and oxynitrides, the interface's own dipole and the other properties are unchecked.", "properties": {"barrier for holes": {"bar": "missed, with an error in a change of 0.63 eV, where 0.5 was allowed and predicting no change gives 1.03", "least_change_taken_as_resolved": "0.65 eV"}}, "failed": {"barrier for electrons": "an error in a change of 1.63 eV, against a bar of 0.50 and 1.60 for predicting no change"}}, "known_limit": "Against 12 measured cases on GaN and SiC, ten of this method's conduction edges were within about 0.8 eV, as often high as low. MgO's was about 3 eV too low, and that of an oxide of Al and Ti 1.5 eV too high. So a change in the barrier for electrons between insulators was no better than predicting none.", "caveats": ["By our own rule, a cell is partly crystallised if its cations' strongest Bragg peak is over half a perfect crystal's. Glassy ones have 0.15 to 0.4 of it, and some lie between.", "The hybrid's gaps of these glasses can miss those of real films by about 2 eV either way. Silica's is 9.9 eV against a measured 8.9 (Afanas'ev and Stesmans, 2000), and MgO's barriers on GaN are 2.3 eV for holes and 0.1 for electrons, against a measured 1.2 and 2.8 (Supardan and colleagues, 2019)."], "quench_ps": 13.8, "partly_crystallised": false, "density_g_cm3": 3.158, "optical_permittivity_zz": 4.115, "gap_ev": {"r2scan": 3.24, "hse06": 4.434, "dielectric_dependent_pbe0": 5.134, "dielectric_dependent_pbe0_with_vibrations": 4.93}, "cations": {"B": {"anions_around": 3.25, "median_bond_angstrom": 1.385}, "Ti": {"anions_around": 5.344, "median_bond_angstrom": 1.926}}, "largest_force_left_ev_angstrom": 0.016, "structure_from_learned_potential": {"lattice_angstrom": [[11.543, 0.0, 0.0], [0.0, 11.543, 0.0], [0.0, 0.0, 11.543]], "sites_fractional": [["O", 0.5714, 0.0324, 0.0212], ["O", 0.0538, 0.8569, 0.5847], ["O", 0.399, 0.2001, 0.984], ["O", 0.1027, 0.917, 0.0052], ["O", 0.9861, 0.5744, 0.6693], ["O", 0.7126, 0.4225, 0.6937], ["O", 0.6709, 0.7713, 0.4603], ["Ti", 0.9884, 0.2508, 0.5629], ["O", 0.7336, 0.9703, 0.3151], ["O", 0.7594, 0.9857, 0.1005], ["O", 0.7178, 0.3842, 0.4155], ["O", 0.8579, 0.0053, 0.5014], ["O", 0.4091, 0.8008, 0.0971], ["O", 0.3659, 0.2413, 0.5393], ["Ti", 0.9805, 0.4604, 0.7753], ["O", 0.7409, 0.206, 0.1286], ["Ti", 0.3703, 0.2015, 0.1539], ["Ti", 0.9088, 0.4748, 0.0905], ["O", 0.8187, 0.6183, 0.0726], ["O", 0.3449, 0.3655, 0.1184], ["O", 0.2501, 0.8559, 0.2737], ["Ti", 0.9878, 0.9284, 0.4577], ["Ti", 0.3302, 0.4746, 0.2331], ["Ti", 0.9702, 0.6295, 0.5237], ["Ti", 0.4218, 0.9745, 0.5672], ["O", 0.7376, 0.8044, 0.9473], ["Ti", 0.488, 0.6273, 0.0152], ["O", 0.5533, 0.3712, 0.5543], ["O", 0.3895, 0.402, 0.3676], ["B", 0.6319, 0.7977, 0.8801], ["Ti", 0.7029, 0.9772, 0.943], ["Ti", 0.8686, 0.8916, 0.1989], ["O", 0.2235, 0.7113, 0.6439], ["O", 0.1965, 0.8115, 0.8499], ["O", 0.5368, 0.9537, 0.222], ["O", 0.3227, 0.6259, 0.9549], ["B", 0.0637, 0.8143, 0.0561], ["O", 0.8518, 0.2222, 0.4868], ["O", 0.9133, 0.3584, 0.6488], ["O", 0.4688, 0.0818, 0.6869], ["Ti", 0.4945, 0.2434, 0.6324], ["O", 0.9643, 0.5273, 0.4096], ["B", 0.7281, 0.6813, 0.1313], ["O", 0.9461, 0.0502, 0.1612], ["O", 0.3358, 0.6327, 0.4921], ["B", 0.1363, 0.9064, 0.8943], ["O", 0.2539, 0.1545, 0.7921], ["O", 0.6178, 0.9018, 0.8252], ["O", 0.4719, 0.2767, 0.789], ["Ti", 0.4141, 0.3564, 0.9293], ["Ti", 0.7283, 0.0851, 0.4606], ["Ti", 0.4853, 0.6864, 0.5083], ["B", 0.7709, 0.7201, 0.4924], ["O", 0.0897, 0.3309, 0.7939], ["O", 0.4643, 0.8295, 0.5775], ["O", 0.1311, 0.6405, 0.4724], ["O", 0.8974, 0.4939, 0.9077], ["Ti", 0.3519, 0.7413, 0.2391], ["O", 0.6837, 0.1723, 0.3329], ["O", 0.1836, 0.4117, 0.3138], ["Ti", 0.2661, 0.2919, 0.4209], ["Ti", 0.246, 0.0091, 0.3201], ["O", 0.1249, 0.3566, 0.9951], ["O", 0.8174, 0.4275, 0.2014], ["O", 0.2784, 0.9559, 0.6358], ["O", 0.1365, 0.7217, 0.0617], ["Ti", 0.1816, 0.6608, 0.9223], ["B", 0.1615, 0.3973, 0.8809], ["O", 0.5093, 0.1779, 0.1954], ["O", 0.4203, 0.5885, 0.175], ["O", 0.5571, 0.5784, 0.4081], ["O", 0.9901, 0.7126, 0.8796], ["O", 0.1274, 0.2899, 0.4962], ["Ti", 0.5536, 0.431, 0.4005], ["O", 0.5069, 0.478, 0.963], ["B", 0.2311, 0.6621, 0.5372], ["O", 0.5499, 0.7163, 0.8961], ["Ti", 0.0989, 0.5416, 0.3143], ["O", 0.6192, 0.6502, 0.1047], ["O", 0.2352, 0.617, 0.2636], ["Ti", 0.7389, 0.3274, 0.5648], ["O", 0.1122, 0.0196, 0.4043], ["O", 0.9414, 0.3005, 0.0662], ["O", 0.9524, 0.8127, 0.0923], ["O", 0.7758, 0.6102, 0.5434], ["O", 0.0214, 0.139, 0.6672], ["Ti", 0.3949, 0.1121, 0.838], ["O", 0.881, 0.764, 0.4844], ["O", 0.3586, 0.0042, 0.4233], ["Ti", 0.8733, 0.1322, 0.0587], ["O", 0.6584, 0.1869, 0.5854], ["Ti", 0.6873, 0.5741, 0.6759], ["O", 0.5857, 0.9949, 0.4737], ["O", 0.5838, 0.3916, 0.2435], ["O", 0.5433, 0.6202, 0.6395], ["O", 0.1054, 0.9806, 0.8079], ["O", 0.7624, 0.6547, 0.7838], ["Ti", 0.0989, 0.1495, 0.801], ["Ti", 0.1728, 0.8582, 0.6837], ["Ti", 0.8527, 0.674, 0.9142], ["Ti", 0.4306, 0.9548, 0.0688], ["O", 0.7548, 0.7678, 0.207], ["B", 0.0398, 0.2773, 0.0046], ["O", 0.3209, 0.0404, 0.1488], ["O", 0.0266, 0.5298, 0.1725], ["O", 0.8118, 0.0821, 0.9117], ["O", 0.2733, 0.1895, 0.3002], ["O", 0.9663, 0.8668, 0.3157], ["O", 0.1211, 0.5169, 0.8589], ["Ti", 0.6002, 0.883, 0.358], ["Ti", 0.6471, 0.0713, 0.1939], ["O", 0.3765, 0.9795, 0.9179], ["O", 0.4679, 0.7755, 0.3451], ["Ti", 0.7154, 0.3195, 0.2533], ["O", 0.0363, 0.1683, 0.9537], ["O", 0.2829, 0.3931, 0.8662]]}, "structure_after_r2scan": {"lattice_angstrom": [[11.457, -0.0, 0.034], [-0.0, 11.724, -0.175], [0.034, -0.175, 11.096]], "sites_fractional": [["O", 0.5433, 0.0233, 0.9675], ["O", 0.0609, 0.8246, 0.5739], ["O", 0.3861, 0.1936, 0.9902], ["O", 0.1078, 0.9149, 0.0081], ["O", 0.9928, 0.5656, 0.6647], ["O", 0.7164, 0.4393, 0.7049], ["O", 0.6707, 0.769, 0.4631], ["Ti", 0.9888, 0.2461, 0.5726], ["O", 0.7478, 0.9882, 0.3056], ["O", 0.7453, 0.0048, 0.0824], ["O", 0.7223, 0.3881, 0.4301], ["O", 0.8613, 0.9994, 0.5111], ["O", 0.4002, 0.7927, 0.1055], ["O", 0.3629, 0.2409, 0.5485], ["Ti", 0.9773, 0.4613, 0.7777], ["O", 0.7333, 0.2137, 0.1268], ["Ti", 0.363, 0.1957, 0.1592], ["Ti", 0.8957, 0.4782, 0.0839], ["O", 0.8186, 0.6316, 0.0941], ["O", 0.3513, 0.3607, 0.124], ["O", 0.2509, 0.8503, 0.2917], ["Ti", 0.9896, 0.9222, 0.4589], ["Ti", 0.3302, 0.4742, 0.2393], ["Ti", 0.9836, 0.647, 0.5269], ["Ti", 0.4399, 0.972, 0.5642], ["O", 0.7321, 0.8152, 0.9648], ["Ti", 0.4832, 0.6341, 0.0182], ["O", 0.5553, 0.3662, 0.5701], ["O", 0.3845, 0.4083, 0.3846], ["B", 0.6531, 0.7724, 0.8656], ["Ti", 0.6898, 0.9716, 0.9152], ["Ti", 0.8677, 0.9234, 0.1865], ["O", 0.2506, 0.707, 0.6296], ["O", 0.1994, 0.8006, 0.8469], ["O", 0.55, 0.9525, 0.1999], ["O", 0.3151, 0.623, 0.9643], ["B", 0.0536, 0.8182, 0.0501], ["O", 0.8542, 0.2182, 0.4897], ["O", 0.9025, 0.3491, 0.6637], ["O", 0.4754, 0.075, 0.6932], ["Ti", 0.4954, 0.2381, 0.6439], ["O", 0.9601, 0.5484, 0.4053], ["B", 0.7209, 0.6917, 0.1444], ["O", 0.939, 0.06, 0.1454], ["O", 0.3466, 0.6643, 0.4428], ["B", 0.1497, 0.902, 0.8941], ["O", 0.2636, 0.1489, 0.7925], ["O", 0.645, 0.8725, 0.7935], ["O", 0.4828, 0.274, 0.8026], ["Ti", 0.4115, 0.356, 0.9391], ["Ti", 0.7318, 0.0814, 0.4684], ["Ti", 0.5058, 0.699, 0.5007], ["B", 0.7745, 0.726, 0.4966], ["O", 0.0883, 0.3266, 0.7896], ["O", 0.4749, 0.829, 0.5883], ["O", 0.1433, 0.6313, 0.4638], ["O", 0.8855, 0.5128, 0.9071], ["Ti", 0.3467, 0.7314, 0.258], ["O", 0.6792, 0.1785, 0.3429], ["O", 0.1815, 0.4118, 0.3155], ["Ti", 0.2646, 0.295, 0.4322], ["Ti", 0.2495, 0.0064, 0.3278], ["O", 0.1278, 0.3397, 0.9984], ["O", 0.8114, 0.4315, 0.2059], ["O", 0.2856, 0.9463, 0.624], ["O", 0.1169, 0.7219, 0.064], ["Ti", 0.1753, 0.6552, 0.9252], ["B", 0.1602, 0.3883, 0.883], ["O", 0.5048, 0.171, 0.1983], ["O", 0.4237, 0.5864, 0.1903], ["O", 0.567, 0.5744, 0.4054], ["O", 0.9873, 0.7144, 0.865], ["O", 0.1218, 0.299, 0.5044], ["Ti", 0.5517, 0.4301, 0.4144], ["O", 0.4997, 0.4822, 0.9638], ["B", 0.2475, 0.6678, 0.5135], ["O", 0.5452, 0.7229, 0.9039], ["Ti", 0.0951, 0.5374, 0.3063], ["O", 0.6156, 0.6533, 0.1145], ["O", 0.2252, 0.6118, 0.2445], ["Ti", 0.7403, 0.3267, 0.58], ["O", 0.1158, 0.0153, 0.4214], ["O", 0.9237, 0.3072, 0.0385], ["O", 0.9346, 0.8221, 0.0674], ["O", 0.7835, 0.6304, 0.5662], ["O", 0.0287, 0.1265, 0.6608], ["Ti", 0.4011, 0.0915, 0.8546], ["O", 0.8819, 0.7677, 0.4694], ["O", 0.3726, 0.0122, 0.4196], ["Ti", 0.856, 0.1375, 0.0347], ["O", 0.6614, 0.1854, 0.5979], ["Ti", 0.6832, 0.5841, 0.6877], ["O", 0.5988, 0.9864, 0.4693], ["O", 0.5791, 0.3818, 0.2536], ["O", 0.5411, 0.6192, 0.6365], ["O", 0.119, 0.9727, 0.8036], ["O", 0.7321, 0.6781, 0.8145], ["Ti", 0.1097, 0.1398, 0.7986], ["Ti", 0.1863, 0.8475, 0.676], ["Ti", 0.8578, 0.6977, 0.9365], ["Ti", 0.4252, 0.9407, 0.0683], ["O", 0.7383, 0.7873, 0.2202], ["B", 0.0315, 0.2733, 0.9965], ["O", 0.3211, 0.0315, 0.1573], ["O", 0.0253, 0.5175, 0.1559], ["O", 0.798, 0.085, 0.8872], ["O", 0.2666, 0.1886, 0.3078], ["O", 0.9683, 0.8854, 0.3003], ["O", 0.1152, 0.5077, 0.872], ["Ti", 0.6235, 0.8694, 0.3273], ["Ti", 0.6476, 0.0872, 0.2002], ["O", 0.3412, 0.9675, 0.9223], ["O", 0.4886, 0.7846, 0.3366], ["Ti", 0.7177, 0.3231, 0.2641], ["O", 0.0281, 0.1618, 0.9494], ["O", 0.2831, 0.3902, 0.8661]]}, "run_times": ["r²SCAN and HSE06 on the channel's crystal in our DFT code (4 atoms): 11 s on 16 vCPUs (Intel Xeon).", "melt and quench of the insulator on the channel with PET-MAD, 10 runs (293 atoms): 709 to 2,145 s each on 16 vCPUs (AMD EPYC, Intel Xeon).", "r²SCAN relaxation of the stack in our DFT code, 10 runs (383 atoms): 518 to 871 s each on 16 vCPUs (AMD EPYC, Intel Xeon).", "melt, quench and vibrations of the glass with PET-MAD, on its energy's gradient, 6 runs (116 atoms): 3,727 to 3,994 s each on 4 vCPUs (AMD EPYC).", "r²SCAN relaxation of the glass in our DFT code, 6 runs (116 atoms): 263 to 800 s each on 16 vCPUs (AMD EPYC, Intel Xeon).", "levels of the glass in our DFT code, once with HSE06 and twice with dielectric-dependent PBE0, 6 runs (116 atoms): 369 to 1,157 s each on 16 vCPUs (AMD EPYC, Intel Xeon)."]}